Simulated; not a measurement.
{"formula": "Y8GeSb5", "space_group": "I-4", "property": "magnetic ground state among collinear orders", "method": {"name": "r²SCAN+rVV10", "program": "dft", "known_error": "On metals with no moment on V to Ni or in an f shell in our tests, it told rightly whether a magnet has a net moment or is an antiferromagnet in 4 of 7, gave moments to 7 of 18 that have no magnetic order, and made weak magnets' moments several times too large. Its competing phases and elements may have used any of our builds. Put on one zero, their energies agreed within 0.13 meV per atom in nine of ten, but about one magnetic run in fifty ended in another state."}, "notes": ["The moments are spins alone, and a site's is that within a sphere whose radius is about 0.4 of its atom's shortest bond.", "A label such as Y1 counts that element's sites, in the structure's order.", "The values with spin–orbit coupling rest on a further run, with no atom moved and the spins started along c. All the others leave it out.", "The polarisation is averaged over about 0.1 eV."], "caution": "Some of these results are doubtful; see the notes after them.", "structure": {"cell": {"a": 9.087, "c": 9.22}, "sites": [["Y", "8g", 0.071, 0.1769, 0.2988], ["Y", "8g", 0.0717, 0.3081, 0.9489], ["Ge", "2a", 0, 0, 0], ["Sb", "2c", 0, 0.5, 0.25], ["Sb", "8g", 0.1203, 0.2518, 0.6229]], "relaxed_in": "r²SCAN+rVV10", "starting_structure": "a calculated one from the Alexandria database"}, "values": {"magnetic_order": "ferromagnetic", "kind_of_order_is_decided_in_this_method": true, "net_moment_μB_per_formula_unit": 4.66, "magnetisation_T": 0.14, "site_moments_μB": {"Y1": 0.28, "Y2": 0.23, "Ge": -0.07, "Sb2": -0.03}, "spin_polarisation_at_fermi_level_percent": 30, "with_spin_orbit": {"sizes_of_spin_moments_μB": {"Y": 0.26}, "net_spin_moment_μB_per_formula_unit": 4.63}, "without_it_on_the_same_k_points": {"sizes_of_spin_moments_μB": {"Y": 0.26}, "net_spin_moment_μB_per_formula_unit": 4.61}, "list_of_orders": [{"order": "parallel spins", "energy_meV_per_magnetic_atom": 0}, {"order": "no moments", "energy_meV_per_magnetic_atom": 14.2}]}, "ground_state": {"method": "r²SCAN+rVV10", "program": "dft", "energy_above_hull_meV_per_atom": 42}, "notes_on_the_results": {"notes": ["By their coarse meshes of k-points, the list's energies can be several meV off.", "DFT often gives a metal weak moments that the real one lacks, so this one's may not be real.", "This is the lowest state found from seven collinear starts. The list's distances and energies, per Y, are from rougher runs with fewer k-points, on the structure relaxed from parallel spins. With the two compared states relaxed and with the full k-points, the best other state lies 13.2 meV per Y higher.", "It isn't a half-metal: the minority spin has a gap of 0.53 eV, but the Fermi level lies 0.10 eV above it."]}}